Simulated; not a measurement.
{"film": "amorphous Ga–Zn oxide (Ga:Zn = 1:1)", "defect": "one H in an oxygen vacancy", "method": "Plane-wave PAW DFT in VASP 6.6.1, with the potentials In_d, Ga_d_GW, Zn, O and H, at 450 eV, in a periodic amorphous cell of about 72 metal atoms, made self-consistent at the one k-point (¼, ¼, ¼). Each run begins with a rough one in PBEsol, which in a charged cell gives a BRMIX warning, as it starts from neutral atoms. Every run is a single point at a structure that r²SCAN relaxed in our DFT code, in a cell that a learned potential had quenched. A defect's structure is a minimum from a search about one site. It needn't be the lowest there, nor its charge the stable one. The cell has one defect for about 100 O, and a uniform background cancels any charge. Its O are matched to the perfect film's by the least movement, which also names any vacant site, and a distance from the defect is from the nearest of that site and its H. r²SCAN and LAK are meta-GGAs, and HSE06 is a screened hybrid. A shift is a core electron's binding energy, as XPS sees it, less its element's mean in the perfect cell. An initial-state shift has no hole, and is that of the depth of r²SCAN's 1s level, for the metals too. A shift with the hole comes from the cost in total energy of taking an electron from one atom's O 1s, In 3d, Ga 2p or Zn 2p shell and out of the cell, while the valence electrons relax, without spin, and the atoms and the other core electrons are held. That cost less the 1s level's depth is set against its mean over eight O, or two atoms of that metal, drawn at random from the perfect cell, and the difference is added to the initial-state shift. A defect's cell is aligned with the perfect one on the levels of the half of the atoms that lie furthest from the defect. The atoms described are any hydroxyl's O, the nearest metal to any H on metal and, where electrons are trapped, the nearby metal or pair of metals whose spheres gain most s electrons in r²SCAN. Beside an H, those must also match the metals that hold the electrons in our DFT code. If that leaves no O or no metal, the most changed one is added, which is that within 4 Å whose 1s level the defect moves most, up or down. In, Ga and Zn count as bonded to O within 2.65, 2.35 and 2.5 Å, and to H within 2.45, 2.2 and 2.25, and H to O within 1.3.", "film's_making": "The film is modelled by 8 cubic, periodic and stoichiometric cells of 162 atoms, with no surface and no hydrogen of their own. A learned potential cooled each from a melt, at 10 K/ps from 1,900 to 700 K, at no pressure. r²SCAN relaxed the cells to zero pressure, though a cube keeps a shear stress of about 1 GPa, and aged them: it put a vacancy (neutral, and +2) or a proton at each O, or a hydride beside each metal atom, relaxed, undid that and relaxed again, and kept any form that was over 0.04 eV lower with no O–O or metal–metal bond. A wider search can still find lower ones. A sputtered or ALD film isn't made so, and its structure may differ.", "known_errors": "An initial-state shift can have the wrong sign beside a defect: in our first 450 or so defects, r²SCAN's hole added 0.4 to 1.0 eV at a hydroxyl, and took 0.3 to 1.0 eV from a metal with trapped electrons, 0.2 ± 0.1 from a hydride's metal and 0.1 ± 0.2 from an O beside a vacancy. Beside a charged defect that was alone, with no free carriers, the shifts would be roughly 0.2 eV higher for each positive charge and lower for each negative one, which can be 100% of them, and that isn't added. The few drawn atoms leave the zero of the shifts with a hole unsure by about 0.04 eV, or 8% of a shift of 0.5 eV. In five defects' cells, a cutoff of 600 eV or four k-points moved r²SCAN's shifts by at most 0.01 eV, or 2% of their mean size. Between gases, such shifts were within about 5% of those of PySCF with all electrons, though each metal had only two or three gases. No larger cell was tried, and no second code has repeated a film.", "lab_check": "Against hydroxyls' measured O 1s shifts in eight crystalline hydroxides and oxyhydroxides, r²SCAN's were 14% (0.16 eV) off on average, mostly too small, which passes our bar of 25%. LAK's and HSE06's were 12% off. In amorphous InGaZnO₄, ZnGa₂O₄ and ZnAl₂O₄, seven separations of O 1s from a metal's line, less the same in that metal's own oxide, were 92% (0.23 eV) off in r²SCAN, which misses that bar, though the sources themselves scatter by 0.1 to 0.3 eV. The shifts of metal–metal bonds in GaSe and InSe had the right sign and were 33% too small, but are too few for a test. No shift at a vacancy or a hydride was checked.", "series": "XPS shifts: single H atoms in oxygen vacancies in amorphous Ga–Zn oxide (Ga:Zn = 1:1)", "cell": {"name": "cell 5, site 148", "atoms_with_no_defect": "Ga36 Zn36 O90", "side_Å": 12.7, "film's_density_g/cm³": 5.17}, "charge": "−1", "hydrogen_is": "H on metal", "metals_about_the_vacant_site_in_the_perfect_film": "Ga2Zn", "atoms_within_4_Å_of_the_defect_or_described_below,_by_their_numbers_in_this_cell,_xyz_in_Å": "the vacant site: -0.90 0.32 1.48; H 161: 0.00 0.00 0.00; Ga 31: -0.06 -0.46 1.58; Ga 4: -1.89 0.84 2.71; Zn 48: -1.07 0.54 -1.25; O 105: -0.12 -0.50 -2.56; O 83: 1.85 -0.52 1.80; Ga 16: 2.63 0.14 0.23; O 134: -0.09 -2.33 1.38; O 78: 1.60 2.09 0.85; O 160: -2.86 0.03 -0.52; O 84: 2.32 0.85 -1.43; O 133: -0.58 2.37 -1.57; O 151: -0.99 2.06 3.83; Zn 67: 1.24 2.45 -1.02; O 139: -3.55 1.91 2.01; O 153: -3.02 -0.17 3.77; Ga 22: 1.51 0.20 -2.94; O 108: -1.52 3.53 0.80; Zn 43: -0.85 -2.33 -2.33; O 147: 2.92 -1.71 -0.41; Ga 1: -3.95 1.36 0.19; Zn 56: 1.65 -3.01 0.63; Zn 53: 0.30 3.69 1.30; O 99: 1.03 -0.56 4.43; Ga 11: -1.65 -3.26 1.10; O 92: -3.19 -2.58 1.86; Ga 12: -3.03 -1.98 3.58; Zn 37: 0.29 1.11 5.01; O 136: -1.81 -3.30 -0.75", "about_this_form": ["Its H is bonded as at charge +1, and metals nearby trap the two further electrons. Except in Ga-rich films with no In, such forms nearly always lie over their site's form at +1 in HSE06, even with the Fermi level at the conduction edge."], "atoms": [{"line": "O 1s of atom 99", "is": "the most changed O within 4 Å", "neighbours_(and_how_many_O_each_metal_has)": "Ga at 1.86 Å (4 O), Zn at 1.93 Å (4 O), Ga at 1.96 Å (5 O)", "from_the_defect_Å": 3.63, "in_the_perfect_film": "Ga at 1.88 Å (4 O), Ga at 1.88 Å (4 O), Zn at 1.94 Å (4 O)", "moved_from_there_Å": 0.71, "initial-state_shift_in_r²SCAN_eV": 0.06, "of_which_the_change_from_the_perfect_film_eV": -0.48, "shift_with_the_hole_eV": {"r²SCAN": -0.01, "LAK": -0.01, "HSE06": -0.01}}, {"line": "Ga 2p of atom 31", "is": "a metal with a share of the trapped electrons", "neighbours": "O at 1.88 and 1.92 Å; H at 1.65 Å; nearest metal Ga at 2.52 Å", "from_the_defect_Å": 1.15, "in_the_perfect_film": "O at 1.84, 1.84, 1.85 and 1.88 Å; nearest metal Ga at 3.10 Å", "moved_from_there_Å": 0.84, "s_electrons_gained_in_r²SCAN": 0.11, "initial-state_shift_in_r²SCAN_eV": 0.28, "of_which_the_change_from_the_perfect_film_eV": 0.03, "shift_with_the_hole_eV": {"r²SCAN": -0.3, "LAK": -0.3, "HSE06": -0.31}}, {"line": "Ga 2p of atom 4", "is": "a metal with a share of the trapped electrons", "neighbours": "O at 1.85, 1.88 and 2.09 Å; nearest metal Ga at 2.52 Å", "from_the_defect_Å": 1.67, "in_the_perfect_film": "O at 1.83, 1.83, 1.84 and 1.92 Å; nearest metal Ga at 3.10 Å", "moved_from_there_Å": 0.32, "s_electrons_gained_in_r²SCAN": 0.11, "initial-state_shift_in_r²SCAN_eV": 0.44, "of_which_the_change_from_the_perfect_film_eV": 0.06, "shift_with_the_hole_eV": {"r²SCAN": 0.01, "LAK": 0.06, "HSE06": 0.03}}], "other_atoms_within_4_Å": {"columns": "the atom (and its neighbours), its distance from the defect in Å, its initial-state shift in r²SCAN, and the change in that from the perfect film, in eV", "rows": ["Zn 48 (3 O and 1 H, was 4 O) 1.73 0.26 0.41", "O 105 (GaZn2) 2.62 -0.48 -0.13", "O 83 (Ga3) 2.63 -0.07 -0.47", "Ga 16 (5 O) 2.64 0.08 0.07", "O 134 (Ga2Zn) 2.71 -0.16 -0.26", "O 78 (Ga2Zn2, was Ga2Zn) 2.77 -0.42 -0.10", "O 160 (Ga2Zn) 2.82 0.50 0.30", "O 84 (Ga2Zn) 2.86 -0.32 0.20", "O 133 (GaZn2) 2.90 -0.45 0.05", "O 151 (Ga2Zn) 2.92 0.25 -0.11", "Zn 67 (4 O) 2.93 -0.32 -0.14", "O 139 (Ga3Zn) 3.14 1.09 -0.16", "O 153 (Ga2Zn) 3.17 -0.09 -0.16", "Ga 22 (4 O) 3.31 -0.16 -0.06", "O 108 (GaZn2) 3.34 -0.34 -0.05", "Zn 43 (4 O) 3.40 -0.08 0.28", "O 147 (Ga2Zn2) 3.41 0.36 0.00", "Ga 1 (4 O) 3.47 0.50 0.14", "Zn 56 (4 O) 3.49 -0.06 0.06", "Zn 53 (4 O, was 3 O) 3.58 0.19 -0.51", "Ga 11 (4 O) 3.68 -0.03 -0.02", "O 92 (Ga2Zn) 3.71 -0.11 0.17", "Ga 12 (4 O) 3.77 -0.30 -0.04", "Zn 37 (4 O) 3.81 0.10 -0.11", "O 136 (Ga2Zn) 3.84 0.07 -0.04"]}, "initial-state_shifts_in_r²SCAN_of_the_cell's_89_O": {"mean_change_from_the_perfect_film_of_the_15_within_4_Å_eV": -0.08, "greatest_eV": {"here": 1.09, "at_the_same_sites_in_the_perfect_film": 1.25}, "number_over_+0.8_eV": {"here": 2, "at_the_same_sites_in_the_perfect_film": 1}}, "rough_addition_to_the_shifts_beside_the_defect_if_it_were_alone,_with_no_background_or_free_carriers,_as_a_point_charge_in_the_film's_calculated_static_permittivity_eV": -0.24, "mean_seconds_for_one_hole_on_16_vCPUs,_with_the_last_two_starting_from_r²SCAN's_orbitals": {"the start in PBEsol": 253, "r²SCAN": 333, "LAK": 353, "HSE06": 2852}, "run_times": ["r²SCAN ground state, with core levels and field gradients, in VASP, 2 runs (162 atoms): 550 to 818 s each on 16 vCPUs (AMD EPYC).", "single points with a core hole in r²SCAN, then LAK, then HSE06, in VASP, 3 runs (162 atoms): 3,307 to 4,471 s each on 16 vCPUs (AMD EPYC, Intel Xeon).", "LAK ground state, with core levels and field gradients, in VASP (162 atoms): 698 s on 16 vCPUs (AMD EPYC).", "HSE06 ground state, with core levels and field gradients, in VASP (162 atoms): 2,849 s on 16 vCPUs (Intel Xeon)."]}